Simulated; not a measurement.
{"formula": "ScCo2P2", "space_group": "P4/nmm", "property": "optical response and colour of a metal", "method": {"name": "r²SCAN", "program": "dft", "known_error": "In our tests on 21 metals, its reflectance near 633 nm missed the measured one by 4 percentage points in the median, but by 19 to 28 in copper, TiN and AuAl₂, and in an earlier test by 38 in VN."}, "notes": ["The spectrum is that of independent particles, without local fields or spin–orbit coupling. The free electrons' damping isn't calculated, but taken as 0.1 eV. The transitions between bands are smeared by 0.1 eV, and their lifetimes, which would smooth peaks and dips, are left out.", "A reflectance is a flat surface's at normal incidence, and the colour is that of its mirror reflection in daylight. They and ε are means over polarisations. The film is free-standing and has that mean ε, and the sunlight is AM1.5G. The sphere is far smaller than the wavelength, and a value for a range is a mean over photon energy. The dip is the lowest clear local minimum from 390 to 750 nm, and its place is only rough.", "These are the figures of the magnetic order that is given, and can change much with that order. The plasma energy and colour can be far off if the moments are false.", "The lowest plasmon is taken as the first energy at which ε₁ rises through zero with an ε₂ under 2, or under 5 if that zero is sharp. The strongest peak of energy loss can lie far higher. Over 8 eV ε₁ often grazes zero, so the plasmon can be many eV wide, and another zero could have counted. Its energy hasn't been tested against measurement.", "The remaining notes are on the crystal's structure and ground state.", "r²SCAN puts the magnetic metals Cr, Fe and Co too low in energy beside many of their compounds, so one that has been made can seem unstable, most of all where that element is among its competing phases.", "r²SCAN can give a metal moments that are too large, or that the real one lacks, and can choose the wrong order."], "caution": "The crystal's structure or ground state is in some doubt; see the notes after the results.", "structure": {"origin_choice": 2, "cell": {"a": 3.8, "c": 8.838}, "sites": [["Sc", "2c", 0.25, 0.25, 0.2559], ["Co", "2a", 0.75, 0.25, 0], ["Co", "2c", 0.25, 0.25, 0.6178], ["P", "2b", 0.75, 0.25, 0.5], ["P", "2c", 0.25, 0.25, 0.8643]], "relaxed_in": "r²SCAN", "starting_structure": "a calculated one from the Alexandria database"}, "values": {"unscreened_plasma_energy_of_free_electrons_eV": 4.24, "least_unscreened_plasma_energy_over_polarisations_eV": 3.16, "polarisation_of_plasmon_and_onset": "across c", "lowest_plasmon_eV": 20.68, "interband_onset_eV": null, "reflectance_percent": {"450 nm": 47, "550 nm": 48, "633 nm": 45, "650 nm": 46}, "permittivity_at_633_nm": {"ε1": 6.8, "ε2": 16}, "dip_in_reflectance": {"wavelength_nm": 630, "reflectance_percent": 45}, "interband_ε2": {"0.5 eV": 33, "0.75 eV": 25, "1 eV": 17, "1.25 eV": 19, "1.5 eV": 17, "2 eV": 16, "3 eV": 14, "5 eV": 7.9}, "colour_CIELAB": {"L*": 75, "a*": -2, "b*": 0, "C*": 2}, "sunlight_absorbed_by_an_opaque_piece_percent": 48, "daylight_through_a_10_nm_film_percent": 25, "width_of_hyperbolic_range_eV": 0.0, "absorption_of_a_small_sphere_in_water_um2_per_um3": {"400 to 700 nm": 13, "700 to 1350 nm": 7.1}, "mean_interband_ε2_from_800_to_2500_nm": 21}, "ground_state": {"method": "r²SCAN", "program": "dft", "energy_above_hull_meV_per_atom": 71, "magnetic_order": "ferromagnetic", "kind_of_order_is_decided_in_this_method": false}, "notes_on_the_results": {"notes": ["The free electrons' plasma energy is 4.24 eV (4.7 across c and 3.2 along c). The plasmon is given for light polarised across c, where the crystal conducts best. That polarisation's ε₁ first rises through zero at 1.26 eV, but with an ε₂ of 14 that is too damped to count as a plasmon. The lowest zero that is sharp, or has little loss, is the plasmon at 20.68 eV.", "For light polarised across c, the ε₂ of the transitions between bands is already over 1 at 0.3 eV, the lowest energy that is looked at, so no onset is given. A clear window, in which it stays under 1 just above the plasmon, is looked for only where the plasmon lies under 5 eV.", "At 633 nm, depending on the polarisation, it reflects 43% across c and 50% along c, a contrast of 7 points.", "The absorption of a small sphere of it in water has no strong, clear peak between 0.5 and 5 eV, but rises to 51 μm² per μm³ by 5 eV. The sphere's plasmon needs ε₁ near −3.5 and a small ε₂.", "From 3.86 eV to 5.56 eV, ε₁ is negative for one polarisation and positive for another, and that is the widest of several such stretches. But to count as hyperbolic it has to be larger in size than ε₂ in both, and no such range is 0.05 eV wide. Within that stretch it comes nearest at 4.48 eV, where ε is 1.2 + 8.3i across c and −1.0 + 9.1i along c.", "The remaining notes are on the crystal's structure and ground state.", "Another structure of this formula, one from OQMD in space group I4/mmm, lies 62 meV per atom below the crystal.", "The magnetic order is undecided, since the lowest states are too close to rank with confidence."]}, "run_times": {"this_property": ["r²SCAN single point with independent-particle optics (10 atoms, 1,024 k-points, 129 bands, k·p interpolation between the k-points, spin-polarised): 1.8 min on 16 vCPUs (Intel Xeon)."]}}